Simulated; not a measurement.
{"formula": "Ag5GaAl2", "space_group": "Pbam", "property": "orbital make-up of the electronic states", "method": {"name": "r²SCAN, with Löwdin's projections of the states", "program": "our DFT code", "known_error": "In our tests on 61 crystals, our DFT code and VASP agreed within 0.05 eV on a centre and 1 point on a share nine times in ten, but another choice of orbitals often changes a share by 10 to 60% of itself, and typically moves a centre by 0.1 eV, or by 0.3 for an early metal's d and 0.7 for a metal's p."}, "notes": ["Our DFT code projects the states on free atoms' orbitals, made orthogonal by Löwdin's method, and our own script averages over energy, so counts and shares are approximate.", "A shell's centre is the mean energy of the middle 80% of its filled states, over all its element's atoms, and its marks are the means around their 10% and 90% points. Its count includes its share of the bonds, so a formally empty shell has one too.", "Energies are from the Fermi level, and states are counted down to −12 eV, or −17 for Ga 4s, Ga 4p and Al 3p. A shell may have gaps between its marks, so its centre is a mean and needn't be a level. Weight in a distant band can pull a mark far out, and the centre too.", "Densities of states are of both spins, and are converged to about 5%, except beside narrow peaks and in dips. Those at the Fermi level are averaged over about 0.1 eV, so beside a steep edge they take in its tail.", "The rest of the states lies in shells that aren't named, such as most elements' outer s, or in no orbital, as between the atoms. Most metals' empty p shells aren't projected on, so their neighbours' counts and shares take in part of that weight."], "structure": {"cell": {"a": 5.743, "b": 11.468, "c": 4.016}, "sites": [["Ag", "2a", 0, 0, 0], ["Ag", "4g", 0.0079, 0.2541, 0], ["Ag", "4h", 0.2404, 0.6197, 0.5], ["Ga", "2c", 0, 0.5, 0], ["Al", "4h", 0.2394, 0.8697, 0.5]], "relaxed_in": "r²SCAN", "starting_structure": "a calculated one from the Alexandria database"}, "values": {"filled_shells": {"Ag 4d": {"electrons_per_atom": 9.8, "centre_eV": -5.57, "lower_mark_eV": -6.8, "upper_mark_eV": -4.2}, "Ga 4s": {"electrons_per_atom": 1.3, "centre_eV": -6.69, "lower_mark_eV": -9.7, "upper_mark_eV": -1.3}, "Ga 4p": {"electrons_per_atom": 2.5, "centre_eV": -3.96, "lower_mark_eV": -7.8, "upper_mark_eV": -0.7}, "Al 3p": {"electrons_per_atom": 2.5, "centre_eV": -3.75, "lower_mark_eV": -7.6, "upper_mark_eV": -0.6}}, "states_at_the_fermi_level_per_eV_per_atom": 0.27, "mean_states_per_eV_per_atom_in_ranges_from_the_fermi_level": {"−1.5 to 0 eV": 0.28, "−0.3 to 0 eV": 0.26, "0 to 0.3 eV": 0.3, "0 to 1.5 eV": 0.29}, "shares_at_the_fermi_level_percent": {"Al 3p": 37, "Ga 4p": 14, "Ag 4d": 12, "Ga 4s": 7, "the rest": 30}, "states_at_the_fermi_level_per_eV_per_atom_of_its_element": {"Ag 4d": 0.054, "Ga 4s": 0.15, "Ga 4p": 0.31, "Al 3p": 0.4}}, "ground_state": {"method": "r²SCAN", "program": "our DFT code", "energy_above_hull_meV_per_atom": 59, "magnetic_order": "none"}, "notes_on_the_results": {"notes": ["Within 1.5 eV of the Fermi level the density of states, per eV and atom and averaged over about 0.1 eV, is highest (0.31) at +0.30 eV. Within 1.5 eV of the Fermi level it is lowest (0.22) at +0.55 eV."]}, "run_times": {"this_property": ["Our DFT code, r²SCAN single point with density of states (16 atoms, 162 k-points, 1,152-point k-mesh for the density of states): 74 s on 16 vCPUs (Intel Xeon)."]}}